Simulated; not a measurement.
{"formula": "Hf6CuAl2", "space_group": "P-62m", "property": "optical response and colour of a metal", "method": {"name": "r²SCAN", "program": "dft", "known_error": "In our tests on 21 metals, its reflectance near 633 nm missed the measured one by 4 percentage points in the median, but by 19 to 28 in copper, TiN and AuAl₂, and in an earlier test by 38 in VN."}, "notes": ["The spectrum is that of independent particles, without local fields or spin–orbit coupling. The free electrons' damping isn't calculated, but taken as 0.1 eV. The transitions between bands are smeared by 0.1 eV, and their lifetimes, which would smooth peaks and dips, are left out.", "A reflectance is a flat surface's at normal incidence, and the colour is that of its mirror reflection in daylight. They and ε are means over polarisations. The film is free-standing and has that mean ε, and the sunlight is AM1.5G. The sphere is far smaller than the wavelength, and a value for a range is a mean over photon energy.", "The lowest plasmon is taken as the first energy at which ε₁ rises through zero with an ε₂ under 2, or under 5 if that zero is sharp. The strongest peak of energy loss can lie far higher. Over 8 eV ε₁ often grazes zero, so the plasmon can be many eV wide, and another zero could have counted. Its energy hasn't been tested against measurement."], "structure": {"cell": {"a": 7.821, "c": 3.344}, "sites": [["Hf", "3f", 0.3978, 0, 0], ["Hf", "3g", 0.7388, 0, 0.5], ["Cu", "1a", 0, 0, 0], ["Al", "2d", "1/3", "2/3", 0.5]], "relaxed_in": "r²SCAN", "starting_structure": "a calculated one from the Open Quantum Materials Database"}, "values": {"unscreened_plasma_energy_of_free_electrons_eV": 3.97, "least_unscreened_plasma_energy_over_polarisations_eV": 1.95, "polarisation_of_plasmon_and_onset": "along c", "lowest_plasmon_eV": 16.06, "interband_onset_eV": null, "reflectance_percent": {"450 nm": 55, "550 nm": 57, "633 nm": 56, "650 nm": 55}, "permittivity_at_633_nm": {"ε1": 4.0, "ε2": 26}, "interband_ε2": {"0.5 eV": 50, "0.75 eV": 26, "1 eV": 18, "1.25 eV": 15, "1.5 eV": 18, "2 eV": 25, "3 eV": 11, "5 eV": 8.4}, "colour_CIELAB": {"L*": 80, "a*": -2, "b*": 2, "C*": 3}, "sunlight_absorbed_by_an_opaque_piece_percent": 44, "daylight_through_a_10_nm_film_percent": 20, "width_of_hyperbolic_range_eV": 0.0, "absorption_of_a_small_sphere_in_water_um2_per_um3": {"400 to 700 nm": 16, "700 to 1350 nm": 5.4}, "mean_interband_ε2_from_800_to_2500_nm": 22}, "ground_state": {"method": "r²SCAN", "program": "dft", "energy_above_hull_meV_per_atom": 13, "magnetic_order": "none"}, "notes_on_the_results": {"notes": ["The free electrons' plasma energy is 3.97 eV (2.0 across c and 6.3 along c). The plasmon is given for light polarised along c, where the crystal conducts best. That polarisation's ε₁ first rises through zero at 1.46 eV, but with an ε₂ of 14 that is too damped to count as a plasmon. The lowest zero that is sharp, or has little loss, is the plasmon at 16.06 eV.", "Up to 8 eV, the mean ε₂ of the transitions between bands has a local peak of 26 at 1.9 eV. For light polarised along c, the ε₂ of the transitions between bands is already over 1 at 0.3 eV, the lowest energy that is looked at, so no onset is given. A clear window, in which it stays under 1 just above the plasmon, is looked for only where the plasmon lies under 5 eV.", "At 633 nm, by axis, ε is 6.2 + 27i across c and −0.44 + 24i along c.", "The absorption of a small sphere of it in water has no strong, clear peak between 0.5 and 5 eV, but rises to 54 μm² per μm³ by 5 eV. The sphere's plasmon needs ε₁ near −3.5 and a small ε₂.", "From 4.93 eV to 7.22 eV, ε₁ is negative for one polarisation and positive for another, and that is the widest of several such stretches. But to count as hyperbolic it has to be larger in size than ε₂ in both, and no such range is 0.05 eV wide. Within that stretch it comes nearest at 5.57 eV, where ε is −1.5 + 8.7i across c and 1.2 + 6.8i along c."]}, "run_times": {"this_property": ["r²SCAN single point with independent-particle optics (9 atoms, 468 k-points, 176 bands, k·p interpolation between the k-points): 5.0 min on 4 vCPUs (Intel Xeon)."]}}